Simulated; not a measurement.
{"formula": "Hf2CrSi2", "space_group": "C2/m", "property": "magnetocrystalline anisotropy and orbital moments", "method": {"name": "r²SCAN with spin–orbit coupling, in the projected form, by second variation, summed by tetrahedra", "program": "dft", "known_error": "On 20 ferromagnetic metals in our tests, given their measured structures and orders, it had the measured easy direction for 16 and the anisotropy constant within a factor of two for 10, but another order can reverse its sign. r²SCAN has no unique form for spins that can tilt. On 60 random magnets with small cells, in the DFT code but with smearing, older PAW data and coarser k-meshes, the spin–orbit part in its multicollinear form, which we trust less, differed from the projected form's by a median of 21%, and had the other sign for 6. In the projected form, second variation came within 10% of self-consistent runs for 56 of the 58 of those that had both."}, "notes": ["In the calculated order, spins are opposed in all of the Cr–Cr pairs at 2.99 Å and in none at 3.87 Å. The real crystal's pattern can be another.", "The anisotropy is for 0 K, and includes the dipolar energy. We haven't tested the orbital moments against measurements.", "An element's sites are numbered as they come in the structure.", "The remaining notes are on the crystal's structure and ground state.", "r²SCAN can give a metal moments that are too large, or that the real one lacks, and can choose the wrong order."], "caution": "Some of these results are doubtful; see the notes after them.", "structure": {"cell": {"a": 10.159, "b": 3.872, "c": 9.459, "beta": 118.01}, "sites": [["Hf", "4i", 0.0109, 0, 0.1803], ["Hf", "4i", 0.1912, 0, 0.6066], ["Cr", "4i", 0.2788, 0, 0.1319], ["Si", "4i", 0.3678, 0, 0.9346], ["Si", "4i", 0.4824, 0, 0.617]], "relaxed_in": "r²SCAN", "starting_structure": "a calculated one from the Alexandria database"}, "values": {"anisotropy_constant_MJ_per_m3": 0.015, "anisotropy_energy_meV_per_magnetic_atom": 0.0078, "hard_axis": "[1 0 −0.88]", "direction_is_clear_of_the_k_point_error": false, "orbital_moments_μB": {"spins along [0.87 0 1]": {"Hf1": 0.006, "Hf2": -0.013, "Cr": -0.036}, "spins along b": {"Hf1": -0.005, "Hf2": -0.006, "Cr": -0.04}}}, "ground_state": {"method": "r²SCAN", "program": "dft", "energy_above_hull_meV_per_atom": null, "magnetic_order": "antiferromagnetic"}, "notes_on_the_results": {"notes": ["Spin–orbit coupling is added to the collinear state by second variation. In r²SCAN the spin moments within atomic spheres are Hf2 ±0.08, Cr ±2.34 μB.", "The easiest direction comes out as [0.87 0 1]. Spins along b cost 0.008 meV per magnetic atom more, and along [1 0 −0.88], the hardest, 0.996. The barrier between the first two is K = 0.015 MJ/m³, to within about 0.070 from the k-points and how they are summed. K is too near its error, so which direction is easier isn't settled.", "In meV per magnetic atom, the energy along b less that along [0.87 0 1] is made of +0.064 from spin–orbit coupling in second variation with smearing, −0.038 from removing the smearing and −0.018 from the dipolar fields between the atoms (without a sample's shape). Half the change in each element's spin–orbit energy is Hf +0.233, Cr −0.202, Si −0.012. That splits what two elements cause together equally between them, and would add up to the first part if second order were exact. Here the shares add up to +0.019, which is far from it, so they are at best a rough guide to which element causes the anisotropy.", "Orbital moments are means over a site's atoms, projected on orthogonalised (Löwdin) atomic orbitals, in second variation, and positive where parallel to the atom's spin.", "The elements' parts nearly cancel, so second variation may be far off a self-consistent result.", "The dipolar part is summed over the spin density of the run without spin–orbit coupling. It leaves out each atom's field on itself, taking an atom to be all the points that lie nearest to it. With touching spheres as the atoms, it would be −0.0189 meV per magnetic atom, in place of −0.0182.", "In its projected form, r²SCAN sees the spin density only along the direction that is being tested, so a tilt of the spins away from that direction has no exchange field.", "The finest k-mesh has 6,480 points. The directions' energies are summed on it by tetrahedra, which have no smearing but converge more slowly with the k-mesh. The density, the spin and orbital moments and the elements' shares have a Gaussian smearing of 0.1 eV. The PAW data and the cutoff, of 528 eV, are the defaults of the DFT code.", "The remaining notes are on the crystal's structure and ground state.", "The energy above the hull isn't given."]}, "run_times": {"this_property": ["r²SCAN single point (10 atoms, 240 k-points, spin-polarised): 68 s on 8 vCPUs (Intel Xeon).", "NumPy and SciPy, dipolar sum over the spin density: 9 s on 8 vCPUs (Intel Xeon).", "r²SCAN single point with force-theorem magnetic anisotropy, continued from the converged state, 2 runs (10 atoms, 240 k-points, spin-polarised): 6.2 min (1,920-point k-mesh for the non-self-consistent bands) and 16 min (6,480-point k-mesh for the non-self-consistent bands) on 8 vCPUs (Intel Xeon).", "Together these used 3.2 vCPU-hours."]}}